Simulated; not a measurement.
{"formula": "Ni2Ge", "space_group": "P-1", "property": "Bader charges", "method": {"name": "r²SCAN, with Bader's analysis of the density", "program": "our DFT code", "known_error": "In our tests on over 100 crystals, our DFT code's and VASP's mean charges of an element differed by 0.01 e in the median, and by about 0.3 e at most, in perchlorates, where our DFT code's match a calculation with all the electrons."}, "notes": ["A Bader charge is not an oxidation state: in a salt it's usually smaller, and in an alloy it also counts how the atoms share the space.", "Our own script averages the atoms' charges, and gives any maximum of the density on a bond between two like atoms of a non-metal or metalloid to those atoms.", "Electrons between the atoms, as in an electride, count as an atom's unless the density has a maximum there."], "caution": "The crystal's structure or ground state is in some doubt; see the notes after the results.", "structure": {"cell": {"a": 4.037, "b": 4.582, "c": 4.672, "alpha": 63.52, "beta": 76.05, "gamma": 64.76}, "sites": [["Ni", "2i", 0.0648, 0.2199, 0.2311], ["Ni", "2i", 0.3903, 0.6003, 0.2198], ["Ge", "2i", 0.2628, 0.1351, 0.7218]], "relaxed_in": "r²SCAN", "starting_structure": "a calculated one from the Alexandria database"}, "values": {"mean_charges_e": {"Ni": -0.09, "Ge": 0.19}, "mean_basin_volumes_Å3": {"Ni": 11.1, "Ge": 12.8}}, "ground_state": {"method": "r²SCAN", "program": "our DFT code", "energy_above_hull_meV_per_atom": 94, "magnetic_order": "none"}, "notes_on_the_results": {"notes": ["The remaining notes are on the crystal's structure and ground state.", "Another structure of this formula, one from the Materials Project in space group Pnma, lies 92 meV per atom below the crystal."]}, "run_times": {"this_property": ["Our DFT code, r²SCAN single point with Bader charges (6 atoms, 1,287 k-points): 54 s on 16 vCPUs (Intel Xeon)."]}}